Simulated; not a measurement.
{"formula": "FeAl2", "space_group": "I4/mmm", "property": "surface energy and work function", "of": {"face": "(1 0 1)", "termination": "Al, with Fe at 0.98 Å beneath it as cut"}, "method": {"name": "r²SCAN on a slab", "program": "dft"}, "notes": ["Those differ slightly, which adds to the error of any difference between the runs, and can by itself fail a check.", "The cut breaks 37.2 Al–Al (2.60 to 3.00 Å) and 29.8 Fe–Al (2.48 to 2.49 Å) bonds per nm², for the two new faces together.", "The slab is bare and stoichiometric. A learned potential (PET-OMat) chose its cut and starting positions, from which r²SCAN relaxed it.", "The remaining notes are on the crystal's structure and ground state.", "r²SCAN can give a metal moments that are too large, or that the real one lacks, and can choose the wrong order."], "caution": "Some of these results are doubtful; see the notes after them.", "structure": {"cell": {"a": 2.998, "c": 8.444}, "sites": [["Fe", "2a", 0, 0, 0], ["Al", "4e", 0, 0, 0.3462]], "relaxed_in": "r²SCAN", "starting_structure": "a calculated one, made by putting other elements into a structure from the Materials Project or the Crystallography Open Database and relaxing it with the learned potential PET-OMat", "slab": {"atoms": 24, "thickness_A": 11.3, "surface_cell": {"a": 4.72, "b": 6.0, "gamma": 71.5}}}, "values": {"surface_energy_J_per_m2": null, "work_function_eV": null}, "ground_state": {"method": "r²SCAN", "program": "dft", "energy_above_hull_meV_per_atom": 0, "magnetic_order": "antiferromagnetic"}, "notes_on_the_results": {"notes": ["The slab, or the cell that it's set against, may not have kept the crystal's state of spins and orbitals. So its figures are unreliable, and none is given as a value.", "The remaining notes are on the crystal's structure and ground state.", "Learned potentials relaxed some other structures of this formula and put them higher, and DFT didn't calculate them, so one may still be lower."], "on_the_method": {"known_error": "None applies, since it gives no value."}}, "run_times": {"this_property": ["The learned potential PET-OMat, first guess at the structure, which DFT may not use (6 atoms): 8 s on 4 vCPUs (AMD EPYC).", "The learned potential PET-OMat, screening and relaxations of candidate slabs, 3 runs (at most 96 atoms): from 24 s (1 face) to 1.7 min (12 faces) on 16 vCPUs (AMD EPYC), summing to 2.8 min.", "r²SCAN relaxation in a fixed cell (18 atoms, 81 k-points, spin-polarised, cell with vacuum, 4 steps): 16 s on 16 vCPUs (AMD EPYC).", "r²SCAN single point, 2 runs (spin-polarised): 40 s (18 atoms, 169 k-points, cell with vacuum) and 43 s (6 atoms, 2,704 k-points) on 4 vCPUs (Intel Xeon).", "r²SCAN relaxation in a fixed cell, 2 runs (spin-polarised, cell with vacuum): 30 s (18 atoms, 81 k-points, 5 steps) and 1.9 min (24 atoms, 56 k-points, 9 steps) on 16 vCPUs.", "r²SCAN single point, 3 runs (spin-polarised): from 9 s (6 atoms, 2,704 k-points) to 52 s (18 atoms, 169 k-points, cell with vacuum) on 16 vCPUs (AMD EPYC), summing to 85 s.", "r²SCAN single point (24 atoms, 120 k-points, spin-polarised, cell with vacuum): 3.8 min on 16 vCPUs (AMD EPYC).", "r²SCAN single point with band energies (24 atoms, 120 k-points, bands at 38 k-points, spin-polarised, cell with vacuum): 83 s on 16 vCPUs (AMD EPYC).", "Together these used 3.3 vCPU-hours.", "These runs were for 3 cuts of its faces together."]}}